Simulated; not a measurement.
{"formula": "Mg5In4Sn2", "space_group": "Pbam", "property": "electric field gradients and quadrupole couplings", "method": {"name": "r²SCAN", "program": "dft", "known_error": "In our tests on 74 crystals, 83 quadrupole couplings of various elements lay typically 10% from the measured ones, and within 25% four times in five, though small ones can be far off."}, "notes": ["The gradients are for atoms at rest. Vzz is the tensor's principal value of largest size. A coupling is the size of eQVzz/h, for the isotope's tabulated quadrupole moment Q (Stone, IAEA, INDC(NDS)-0833, 2021). A site's number counts its element's sites in the structure's order.", "Spin–orbit coupling is left out, which can move the gradients at and beside In and Sn. In our tests it moved some heavy elements' by next to nothing, and Bi's in Bi₂Se₃ by over half."], "caution": "Some of these results are doubtful; see the notes after them.", "values": {"sites": {"Mg1": {"Vzz_1e21_V_per_m2": -0.4, "asymmetry": 0.5, "isotope": "25Mg", "quadrupole_coupling_size_MHz": 1.95, "highest_NQR_line_MHz": 0.56}, "Mg2": {"Vzz_1e21_V_per_m2": 0.23, "asymmetry": 0.9, "isotope": "25Mg", "quadrupole_coupling_size_MHz": 1.12, "highest_NQR_line_MHz": 0.301}, "Mg3": {"Vzz_1e21_V_per_m2": 0.54, "asymmetry": 0.31, "isotope": "25Mg", "quadrupole_coupling_size_MHz": 2.6, "highest_NQR_line_MHz": 0.765}, "In1": {"Vzz_1e21_V_per_m2": 4.5, "asymmetry": 0.42, "Vzz_axis": "along b", "isotope": "115In", "quadrupole_coupling_size_MHz": 83.9, "highest_NQR_line_MHz": 13.8}, "In2": {"Vzz_1e21_V_per_m2": 4.68, "asymmetry": 0.89, "Vzz_axis": "at 81° to its shortest bond (to Mg)", "isotope": "115In", "quadrupole_coupling_size_MHz": 87.4, "highest_NQR_line_MHz": 13.6}, "Sn": {"Vzz_1e21_V_per_m2": -10.9, "asymmetry": 0.23}}}, "structure": {"cell": {"a": 7.077, "b": 17.01, "c": 4.378}, "sites": [["Mg", "2a", 0, 0, 0], ["Mg", "4g", 0.0996, 0.4133, 0], ["Mg", "4g", 0.1974, 0.1855, 0], ["In", "4h", 0.0984, 0.8776, 0.5], ["In", "4h", 0.1967, 0.5454, 0.5], ["Sn", "4h", 0.0191, 0.2938, 0.5]], "relaxed_in": "r²SCAN", "starting_structure": "a calculated one from the Alexandria database"}, "ground_state": {"method": "r²SCAN", "program": "dft", "energy_above_hull_meV_per_atom": 87, "magnetic_order": "none"}, "notes_on_the_results": {"notes": ["At In1, a coarser mesh of k-points changes the gradient by 15%.", "At In2, a coarser mesh of k-points changes the gradient by 15%.", "By Löwdin's projections, In1's p orbital along the axis of Vzz holds 0.75 electrons, and the two across it 0.93 each on average; In2's p orbital along the axis of Vzz holds 0.79 electrons, and the two across it 0.96 each on average. These counts move charge from anions to cations, so they compare only between sites with like neighbours, and to about 0.03 electron. In our tests an imbalance of under 0.2 electron followed the gradient poorly.", "At Mg1, Mg2, Mg3 and Sn, a coarser mesh of k-points may change the gradient by up to a quarter, or by 0.04 × 10²¹ V/m² where it is small.", "Where the asymmetry is near 1, Vzz's sign and axis say little."]}, "run_times": {"this_property": ["r²SCAN single point with electric field gradients, 2 runs (22 atoms): 34 s (160 k-points) and 51 s (360 k-points) on 16 vCPUs (Intel Xeon).", "r²SCAN single point (22 atoms, 160 k-points): 33 s on 16 vCPUs (Intel Xeon).", "Together these used 31 vCPU-minutes."]}}